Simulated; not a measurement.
{"formula": "RbHSO4", "space_group": "P2_1/c", "property": "band gap", "method": {"name": "HSE06, without phonons or spin–orbit coupling, but for the values that name the coupling", "program": "dft"}, "notes": ["Coordinates of k are in the reciprocal axes of the conventional cell."], "values": {"band_gap_eV": 7.39, "gap_type": "direct", "valence_top_at": "Γ", "conduction_bottom_at": "Γ", "least_direct_gap_eV": 7.39, "band_gap_with_spin_orbit_eV": 7.39}, "structure": {"cell": {"a": 14.223, "b": 4.617, "c": 14.695, "beta": 119.87}, "sites": [["Rb", "4e", 0.1224, 0.1218, 0.4174], ["Rb", "4e", 0.3767, 0.7065, 0.3375], ["H", "4e", 0.1374, 0.7054, 0.6136], ["H", "4e", 0.3766, 0.206, 0.1415], ["S", "4e", 0.126, 0.2055, 0.1748], ["S", "4e", 0.3717, 0.7285, 0.5798], ["O", "4e", 0.0337, 0.0892, 0.18], ["O", "4e", 0.1006, 0.0188, 0.6185], ["O", "4e", 0.1487, 0.002, 0.1014], ["O", "4e", 0.2248, 0.2131, 0.2766], ["O", "4e", 0.2853, 0.6036, 0.4835], ["O", "4e", 0.3332, 0.5337, 0.1196], ["O", "4e", 0.4112, 0.4883, 0.6685], ["O", "4e", 0.4673, 0.6925, 0.0733]], "relaxed_in": "r²SCAN", "starting_structure": "a measured one from the Crystallography Open Database"}, "ground_state": {"method": "r²SCAN", "program": "dft", "energy_above_hull_meV_per_atom": 0, "band_gap_eV": 6.24, "magnetic_order": "none"}, "notes_on_the_results": {"notes": ["The valence bands are as high at the zone-boundary point k = (0.5, 0, 0), to within 0.01 eV.", "Spin–orbit coupling doesn't change the gap in r²SCAN on this structure, and so is taken not to change HSE06's."], "on_the_method": {"known_error": "In our tests on 19 crystals other than halides to which it gave over 6 eV, HSE06 missed the measured gap, mostly an edge of absorption, by 0.65 eV on average, and was usually too narrow."}}, "run_times": {"this_property": ["HSE06 single point with band energies (56 atoms, 12 k-points, bands at 7 k-points): 40 s on 32 vCPUs (AMD EPYC).", "r²SCAN+SOC single point with band energies (56 atoms, 15 k-points, with a search for the band edges over many further k-points): 39 s on 16 vCPUs (AMD EPYC).", "Together these used 32 vCPU-minutes.", "Of these, the runs added for a study of the band edges with spin–orbit coupling (methods run: r²SCAN+SOC) used 10 vCPU-minutes.", "A calculation may also rest on runs that weren't added for it."]}}